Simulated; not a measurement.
{"formula": "MnRh5Pd2", "space_group": "I4/mmm", "property": "magnetocrystalline anisotropy and orbital moments", "method": {"name": "r²SCAN with spin–orbit coupling, in the projected form, by second variation, summed by tetrahedra", "program": "dft", "known_error": "On 20 ferromagnetic metals in our tests, given their measured structures and orders, it had the measured easy direction for 16 and the anisotropy constant within a factor of two for 10, but another order can reverse its sign. r²SCAN has no unique form for spins that can tilt. On 60 random magnets with small cells, in the DFT code but with smearing, older PAW data and coarser k-meshes, the spin–orbit part in its multicollinear form, which we trust less, differed from the projected form's by a median of 21%, and had the other sign for 6. In the projected form, second variation came within 10% of self-consistent runs for 56 of the 58 of those that had both."}, "notes": ["In the calculated order, spins are opposed in all of the Mn–Mn pairs at 3.82 Å and in none at 5.40 Å. The real crystal's pattern can be another.", "The anisotropy is for 0 K, and includes the dipolar energy. We haven't tested the orbital moments against measurements.", "An element's sites are numbered as they come in the structure.", "The remaining notes are on the crystal's structure and ground state.", "A non-collinear magnetic order, of which none was calculated, may be lower.", "r²SCAN can give a metal moments that are too large, or that the real one lacks, and can choose the wrong order."], "structure": {"cell": {"a": 3.82, "c": 15.347}, "sites": [["Mn", "2a", 0, 0, 0], ["Rh", "2b", 0, 0, 0.5], ["Rh", "8g", 0, 0.5, 0.1203], ["Pd", "4e", 0, 0, 0.2505]], "relaxed_in": "r²SCAN", "starting_structure": "a calculated one from the Alexandria database"}, "values": {"anisotropy_constant_MJ_per_m3": 0.16, "anisotropy_energy_meV_per_magnetic_atom": 0.11, "easy_axis": "[1 −1 0]", "hard_axis": "[110]", "direction_is_clear_of_the_k_point_error": true, "orbital_moments_μB": {"spins along [1 −1 0]": {"Mn": 0.029, "Pd": 0.016}, "spins along c": {"Mn": 0.024, "Pd": 0.016}}}, "ground_state": {"method": "r²SCAN", "program": "dft", "energy_above_hull_meV_per_atom": 102, "magnetic_order": "antiferromagnetic"}, "notes_on_the_results": {"notes": ["Spin–orbit coupling is added to the collinear state by second variation. In r²SCAN the spin moments within atomic spheres are Mn ±3.63, Rh1 ±0.05, Pd ±0.14 μB.", "The easiest direction is [1 −1 0]. Spins along c cost 0.113 meV per magnetic atom more, and along [110], the hardest, 0.261. The barrier between the first two is K = 0.161 MJ/m³, to within about 0.043 from the k-points and how they are summed. The order has less symmetry than the crystal, and this is for the domain whose spins are reversed by the shortest step along [1 −1 1] and kept by that along [111].", "In meV per magnetic atom, the energy along c less that along [1 −1 0] is made of +0.173 from spin–orbit coupling in second variation with smearing, −0.034 from removing the smearing and −0.026 from the dipolar fields between the atoms (without a sample's shape). Half the change in each element's spin–orbit energy is Mn +0.078, Rh +0.100, Pd +0.003. That splits what two elements cause together equally between them, and would add up to the first part if second order were exact.", "Orbital moments are means over a site's atoms, projected on orthogonalised (Löwdin) atomic orbitals, in second variation, and positive where parallel to the atom's spin.", "The dipolar part is summed over the spin density of the run without spin–orbit coupling. It leaves out each atom's field on itself, taking an atom to be all the points that lie nearest to it. With touching spheres as the atoms, it would be −0.025 meV per magnetic atom, in place of −0.026.", "In its projected form, r²SCAN sees the spin density only along the direction that is being tested, so a tilt of the spins away from that direction has no exchange field.", "The finest k-mesh has 2,400 points. The directions' energies are summed on it by tetrahedra, which have no smearing but converge more slowly with the k-mesh. The density, the spin and orbital moments and the elements' shares have a Gaussian smearing of 0.1 eV. The PAW data and the cutoff, of 528 eV, are the defaults of the DFT code."]}, "run_times": {"this_property": ["r²SCAN single point (16 atoms, 300 k-points, spin-polarised): 92 s on 8 vCPUs (Intel Xeon).", "NumPy and SciPy, dipolar sum over the spin density: 12 s on 8 vCPUs (Intel Xeon).", "r²SCAN single point with force-theorem magnetic anisotropy, continued from the converged state (16 atoms, 300 k-points, 2,400-point k-mesh for the non-self-consistent bands, spin-polarised): 16 min on 8 vCPUs (Intel Xeon).", "Together these used 2.3 vCPU-hours."]}}